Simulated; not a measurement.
{"formula": "C10H9BrRu", "space_group": "P2_1/m", "property": "electric field gradients and quadrupole couplings", "method": {"name": "r²SCAN+rVV10", "program": "dft", "known_error": "In our tests on 74 crystals, 83 quadrupole couplings of various elements lay typically 10% from the measured ones, and within 25% four times in five, though small ones can be far off."}, "notes": ["The gradients are for atoms at rest. Vzz is the tensor's principal value of largest size. A coupling is the size of eQVzz/h, for the isotope's tabulated quadrupole moment Q (Stone, IAEA, INDC(NDS)-0833, 2021). A site's number counts its element's sites in the structure's order.", "Our tests had no ²H. Where water or a CH₃, NH₃ or NH₄ group turns, a measured coupling is an average, and can be far smaller.", "The remaining notes are on the crystal's structure and ground state.", "In a crystal of molecules, the gap in r²SCAN+rVV10 was typically 35 to 45% narrower than by G₀W₀ in our tests."], "values": {"sites": {"Ru": {"Vzz_1e21_V_per_m2": 12.2, "asymmetry": 0.04, "isotope": "101Ru", "quadrupole_coupling_size_MHz": 135, "highest_NQR_line_MHz": 40.6}, "C1": {"Vzz_1e21_V_per_m2": 3.07, "asymmetry": 0.61}, "C2": {"Vzz_1e21_V_per_m2": 2.1, "asymmetry": 0.19}, "C3": {"Vzz_1e21_V_per_m2": 2.11, "asymmetry": 0.36}, "C4": {"Vzz_1e21_V_per_m2": 2.17, "asymmetry": 0.24}, "C5": {"Vzz_1e21_V_per_m2": 1.88, "asymmetry": 0.59}, "C6": {"Vzz_1e21_V_per_m2": 2.24, "asymmetry": 0.31}, "H1": {"Vzz_1e21_V_per_m2": 3.0, "asymmetry": 0.06, "isotope": "2H", "quadrupole_coupling_size_MHz": 0.207, "highest_NQR_line_MHz": 0.159}, "H2": {"Vzz_1e21_V_per_m2": 2.97, "asymmetry": 0.06, "isotope": "2H", "quadrupole_coupling_size_MHz": 0.205, "highest_NQR_line_MHz": 0.157}, "H3": {"Vzz_1e21_V_per_m2": 2.91, "asymmetry": 0.06, "isotope": "2H", "quadrupole_coupling_size_MHz": 0.201, "highest_NQR_line_MHz": 0.154}, "H4": {"Vzz_1e21_V_per_m2": 2.93, "asymmetry": 0.06, "isotope": "2H", "quadrupole_coupling_size_MHz": 0.202, "highest_NQR_line_MHz": 0.155}, "H5": {"Vzz_1e21_V_per_m2": 2.93, "asymmetry": 0.05, "isotope": "2H", "quadrupole_coupling_size_MHz": 0.202, "highest_NQR_line_MHz": 0.154}, "Br": {"Vzz_1e21_V_per_m2": 76.2, "asymmetry": 0.01, "Vzz_axis": "towards a neighbouring C", "isotope": "79Br", "quadrupole_coupling_size_MHz": 568, "highest_NQR_line_MHz": 284}}}, "structure": {"cell": {"a": 6.997, "b": 8.861, "c": 7.26, "beta": 108.83}, "sites": [["Ru", "2e", 0.2311, 0.25, 0.4922], ["C", "2e", 0.3544, 0.25, 0.8036], ["C", "2e", 0.471, 0.25, 0.3623], ["C", "4f", 0.0307, 0.1693, 0.6491], ["C", "4f", 0.1485, 0.1694, 0.1912], ["C", "4f", 0.2321, 0.1183, 0.7456], ["C", "4f", 0.348, 0.1195, 0.297], ["H", "2e", 0.6296, 0.25, 0.4462], ["H", "4f", 0.021, 0.0972, 0.1223], ["H", "4f", 0.0977, 0.596, 0.412], ["H", "4f", 0.283, 0.003, 0.7746], ["H", "4f", 0.3977, 0.0037, 0.3219], ["Br", "2e", 0.6323, 0.25, 0.9511]], "relaxed_in": "r²SCAN+rVV10", "starting_structure": "a measured one from the Crystallography Open Database"}, "ground_state": {"method": "r²SCAN+rVV10", "program": "dft", "energy_above_hull_meV_per_atom": 219, "magnetic_order": "none"}, "notes_on_the_results": {"notes": ["By Löwdin's projections, Br's p orbital along the axis of Vzz holds 1.19 electrons, and the two across it 1.94 each on average. These counts move charge from anions to cations, so they compare only between sites with like neighbours, and to about 0.03 electron. In our tests such counts followed large changes of a gradient, but not always those of about 10%."]}, "run_times": {"this_property": ["r²SCAN+rVV10 single point with electric field gradients (42 atoms, 90 k-points): 16 s on 16 vCPUs (AMD EPYC).", "r²SCAN+rVV10 single point (42 atoms, 90 k-points): 21 s on 16 vCPUs (AMD EPYC).", "Together these used 9.9 vCPU-minutes."]}}